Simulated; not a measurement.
{"material": "amorphous Si₀.₅Y₀.₅O₁.₅N₀.₁₇ on GaN", "family": "amorphous insulators on GaN and silicon carbide", "design": {"channel": "GaN", "host": "Si", "guest": "Y", "share": 0.5, "nitrogen": 0.1}, "what": "one cell of amorphous Si₀.₅Y₀.₅O₁.₅N₀.₁₇", "formula": "Y21N7O63Si21", "method": "Quenched from the melt with the learned potential PET-MAD, which also gave the vibrations, and relaxed with its cell in r²SCAN (our DFT code). The gap with vibrations is from one snapshot, so its difference from the gap at rest is noisy. A gap is at Γ. It passes over one filled level for every 20 anions, and up to as many empty ones that are spread over fewer than ten atoms. The optical permittivity is from r²SCAN in VASP.", "check_against_measurements": {"summary": "Barriers for holes were compared with 18 photoemission values from three groups, mostly of simple oxides on GaN. A change of insulator within one group's values was 0.63 eV off, against 1.03 eV for predicting no change, but among the metal oxides alone it was hardly better than predicting no change. Barriers for electrons failed the same check (1.6 eV off, no better than no change), and oxynitrides, the interface's own dipole and the other properties are unchecked.", "properties": {"barrier for holes": {"bar": "missed, with an error in a change of 0.63 eV, where 0.5 was allowed and predicting no change gives 1.03", "least_change_taken_as_resolved": "0.65 eV"}}, "failed": {"barrier for electrons": "an error in a change of 1.63 eV, against a bar of 0.50 and 1.60 for predicting no change"}}, "known_limit": "Against 12 measured cases on GaN and SiC, ten of this method's conduction edges were within about 0.8 eV, as often high as low. MgO's was about 3 eV too low, and that of an oxide of Al and Ti 1.5 eV too high. So a change in the barrier for electrons between insulators was no better than predicting none.", "caveats": ["By our own rule, a cell is partly crystallised if its cations' strongest Bragg peak is over half a perfect crystal's. Glassy ones have 0.15 to 0.4 of it, and some lie between.", "The hybrid's gaps of these glasses can miss those of real films by about 2 eV either way. Silica's is 9.9 eV against a measured 8.9 (Afanas'ev and Stesmans, 2000), and MgO's barriers on GaN are 2.3 eV for holes and 0.1 for electrons, against a measured 1.2 and 2.8 (Supardan and colleagues, 2019)."], "quench_ps": 14.4, "partly_crystallised": false, "density_g_cm3": 3.844, "optical_permittivity_zz": 3.15, "gap_ev": {"r2scan": 4.476, "hse06": 5.433, "dielectric_dependent_pbe0": 6.781, "dielectric_dependent_pbe0_with_vibrations": 6.598}, "cations": {"Si": {"anions_around": 4.0, "median_bond_angstrom": 1.649}, "Y": {"anions_around": 6.714, "median_bond_angstrom": 2.344}}, "largest_force_left_ev_angstrom": 0.023, "structure_from_learned_potential": {"lattice_angstrom": [[11.573, 0.0, 0.0], [0.0, 11.573, 0.0], [0.0, 0.0, 11.573]], "sites_fractional": [["N", 0.7861, 0.7169, 0.688], ["O", 0.5415, 0.6908, 0.1894], ["Y", 0.0485, 0.4789, 0.7214], ["Y", 0.8226, 0.8488, 0.1441], ["Si", 0.2855, 0.3801, 0.6948], ["O", 0.0292, 0.3649, 0.8792], ["O", 0.3849, 0.7092, 0.8547], ["Si", 0.6388, 0.666, 0.2898], ["Si", 0.6996, 0.4892, 0.4445], ["O", 0.1884, 0.717, 0.5231], ["Si", 0.675, 0.1793, 0.8228], ["O", 0.6177, 0.4392, 0.551], ["O", 0.115, 0.6108, 0.9193], ["Si", 0.8163, 0.2521, 0.3537], ["Si", 0.4098, 0.9862, 0.6267], ["Si", 0.5927, 0.95, 0.9388], ["Y", 0.7768, 0.9242, 0.7018], ["O", 0.4384, 0.2421, 0.4139], ["Si", 0.8641, 0.6615, 0.5804], ["O", 0.6055, 0.0931, 0.9121], ["O", 0.3089, 0.0284, 0.718], ["O", 0.7771, 0.606, 0.4785], ["Y", 0.9738, 0.5396, 0.0354], ["Y", 0.9326, 0.226, 0.7887], ["O", 0.1159, 0.8938, 0.6467], ["O", 0.7439, 0.9016, 0.515], ["O", 0.084, 0.1865, 0.0633], ["Si", 0.4097, 0.6463, 0.1951], ["O", 0.7001, 0.1808, 0.405], ["O", 0.9553, 0.7712, 0.5325], ["O", 0.3313, 0.7175, 0.1048], ["O", 0.3573, 0.6243, 0.3239], ["O", 0.3489, 0.9759, 0.4987], ["O", 0.4101, 0.2911, 0.1874], ["Y", 0.7359, 0.4345, 0.1764], ["Y", 0.7551, 0.1251, 0.0747], ["Y", 0.9582, 0.5763, 0.359], ["O", 0.6052, 0.7667, 0.3889], ["O", 0.2267, 0.2796, 0.3147], ["O", 0.9625, 0.5622, 0.5675], ["O", 0.3617, 0.381, 0.9785], ["Si", 0.6478, 0.08, 0.31], ["O", 0.0695, 0.4278, 0.3647], ["O", 0.2587, 0.0056, 0.9892], ["N", 0.6269, 0.5256, 0.3272], ["O", 0.3952, 0.5128, 0.1418], ["Y", 0.3647, 0.7427, 0.4764], ["Y", 0.5511, 0.2363, 0.561], ["O", 0.9379, 0.9185, 0.8015], ["O", 0.609, 0.2794, 0.754], ["Y", 0.91, 0.9705, 0.4254], ["O", 0.6283, 0.8864, 0.8184], ["O", 0.3785, 0.8639, 0.3161], ["O", 0.0674, 0.6919, 0.7217], ["O", 0.1292, 0.8343, 0.8966], ["Si", 0.6604, 0.8957, 0.4034], ["Si", 0.4094, 0.9875, 0.3723], ["N", 0.2673, 0.2549, 0.7648], ["Si", 0.0235, 0.9826, 0.711], ["O", 0.4636, 0.9143, 0.9745], ["N", 0.5533, 0.0008, 0.3935], ["Y", 0.0719, 0.0015, 0.9995], ["O", 0.9367, 0.1884, 0.3955], ["O", 0.9727, 0.8446, 0.2983], ["O", 0.917, 0.6986, 0.8915], ["O", 0.8454, 0.5102, 0.7859], ["O", 0.1919, 0.4101, 0.5938], ["O", 0.4713, 0.6216, 0.5822], ["O", 0.6063, 0.1315, 0.1918], ["O", 0.5161, 0.0723, 0.6326], ["Si", 0.2092, 0.137, 0.7065], ["Y", 0.6793, 0.4383, 0.8818], ["Si", 0.4443, 0.3854, 0.0898], ["Y", 0.219, 0.4872, 0.2718], ["O", 0.6874, 0.6454, 0.8836], ["O", 0.7643, 0.1121, 0.7404], ["Si", 0.3569, 0.2273, 0.3028], ["Y", 0.3108, 0.8867, 0.8516], ["O", 0.7938, 0.3844, 0.4139], ["Si", 0.5091, 0.497, 0.6297], ["O", 0.7654, 0.6906, 0.2397], ["Si", 0.0546, 0.7241, 0.8613], ["O", 0.6843, 0.932, 0.0413], ["O", 0.1385, 0.4312, 0.1067], ["O", 0.4308, 0.8515, 0.66], ["Si", 0.0858, 0.7647, 0.5997], ["Y", 0.3019, 0.5752, 0.9471], ["O", 0.9017, 0.009, 0.0805], ["Si", 0.064, 0.7792, 0.2094], ["O", 0.2559, 0.481, 0.7886], ["N", 0.0895, 0.091, 0.7871], ["O", 0.5505, 0.5192, 0.7592], ["O", 0.1777, 0.1428, 0.5716], ["O", 0.7649, 0.2476, 0.9132], ["O", 0.4162, 0.3901, 0.6277], ["O", 0.1484, 0.8791, 0.1593], ["Y", 0.0864, 0.2843, 0.4977], ["O", 0.9739, 0.3191, 0.6439], ["O", 0.9786, 0.7323, 0.1063], ["O", 0.1107, 0.659, 0.2715], ["Y", 0.5462, 0.7151, 0.762], ["Y", 0.0243, 0.2975, 0.2022], ["Si", 0.8079, 0.6436, 0.8133], ["O", 0.5788, 0.3952, 0.057], ["O", 0.3545, 0.0821, 0.2802], ["O", 0.937, 0.0213, 0.6059], ["Y", 0.1892, 0.294, 0.9497], ["O", 0.9203, 0.4803, 0.2067], ["N", 0.8222, 0.2591, 0.2095], ["N", 0.7481, 0.9659, 0.302], ["O", 0.8001, 0.4818, 0.0153], ["Y", 0.3336, 0.9138, 0.1302]]}, "structure_after_r2scan": {"lattice_angstrom": [[11.519, 0.081, 0.048], [0.081, 11.461, -0.164], [0.048, -0.164, 11.66]], "sites_fractional": [["N", 0.7884, 0.7161, 0.6916], ["O", 0.5464, 0.6846, 0.1914], ["Y", 0.0513, 0.4774, 0.7216], ["Y", 0.8159, 0.8427, 0.1429], ["Si", 0.2893, 0.3826, 0.6913], ["O", 0.0307, 0.3688, 0.881], ["O", 0.3818, 0.7165, 0.8541], ["Si", 0.6391, 0.6629, 0.2959], ["Si", 0.7029, 0.4885, 0.4478], ["O", 0.1929, 0.7161, 0.5253], ["Si", 0.6723, 0.1823, 0.8242], ["O", 0.6236, 0.4387, 0.5546], ["O", 0.1167, 0.6082, 0.92], ["Si", 0.8164, 0.2504, 0.3538], ["Si", 0.4104, 0.9857, 0.6239], ["Si", 0.5901, 0.9534, 0.9377], ["Y", 0.7777, 0.9249, 0.702], ["O", 0.4417, 0.2446, 0.4121], ["Si", 0.8671, 0.6589, 0.5831], ["O", 0.6047, 0.0971, 0.9139], ["O", 0.309, 0.0311, 0.7147], ["O", 0.7788, 0.6073, 0.4808], ["Y", 0.9756, 0.53, 0.031], ["Y", 0.9309, 0.2302, 0.789], ["O", 0.1177, 0.8905, 0.6578], ["O", 0.7423, 0.9026, 0.5169], ["O", 0.0696, 0.1858, 0.0567], ["Si", 0.4115, 0.6475, 0.1936], ["O", 0.701, 0.1799, 0.4048], ["O", 0.9582, 0.7687, 0.5378], ["O", 0.3375, 0.7208, 0.1033], ["O", 0.3586, 0.6237, 0.3204], ["O", 0.3494, 0.9712, 0.4967], ["O", 0.4068, 0.2937, 0.1882], ["Y", 0.7343, 0.4338, 0.1758], ["Y", 0.7541, 0.1249, 0.0736], ["Y", 0.9561, 0.5822, 0.353], ["O", 0.5998, 0.7665, 0.394], ["O", 0.2266, 0.2786, 0.3172], ["O", 0.9647, 0.5569, 0.5678], ["O", 0.3604, 0.3733, 0.9766], ["Si", 0.6476, 0.0771, 0.3099], ["O", 0.0686, 0.4311, 0.3616], ["O", 0.2508, 0.0125, 0.991], ["N", 0.6287, 0.5227, 0.3325], ["O", 0.3949, 0.5141, 0.1348], ["Y", 0.3692, 0.7424, 0.4753], ["Y", 0.5533, 0.2347, 0.5598], ["O", 0.9352, 0.936, 0.8105], ["O", 0.6046, 0.2832, 0.759], ["Y", 0.9095, 0.9702, 0.4261], ["O", 0.627, 0.8896, 0.8162], ["O", 0.3789, 0.8621, 0.3101], ["O", 0.0692, 0.6884, 0.7232], ["O", 0.1278, 0.8336, 0.8974], ["Si", 0.6591, 0.8957, 0.4064], ["Si", 0.4088, 0.9858, 0.3703], ["N", 0.2669, 0.2601, 0.7611], ["Si", 0.0238, 0.9865, 0.7149], ["O", 0.4595, 0.9221, 0.9722], ["N", 0.5516, 0.003, 0.3939], ["Y", 0.0621, 0.9986, 0.0002], ["O", 0.9374, 0.1851, 0.3934], ["O", 0.9738, 0.8386, 0.3027], ["O", 0.9173, 0.7027, 0.8919], ["O", 0.8471, 0.5093, 0.7894], ["O", 0.1946, 0.41, 0.5918], ["O", 0.4737, 0.6209, 0.5819], ["O", 0.6064, 0.1277, 0.1931], ["O", 0.5159, 0.0726, 0.63], ["Si", 0.2092, 0.1416, 0.7008], ["Y", 0.6768, 0.4419, 0.8839], ["Si", 0.4423, 0.3819, 0.0869], ["Y", 0.2205, 0.4844, 0.2685], ["O", 0.6864, 0.6499, 0.8854], ["O", 0.7602, 0.115, 0.7367], ["Si", 0.3588, 0.2284, 0.3036], ["Y", 0.3056, 0.8942, 0.8493], ["O", 0.7991, 0.383, 0.4175], ["Si", 0.5114, 0.4971, 0.6307], ["O", 0.7677, 0.688, 0.249], ["Si", 0.0561, 0.7208, 0.8629], ["O", 0.6823, 0.9317, 0.0378], ["O", 0.139, 0.4238, 0.1064], ["O", 0.4331, 0.851, 0.6563], ["Si", 0.0884, 0.7618, 0.6037], ["Y", 0.3065, 0.5766, 0.9427], ["O", 0.8971, 0.0031, 0.0904], ["Si", 0.0634, 0.7769, 0.2073], ["O", 0.2651, 0.4908, 0.7807], ["N", 0.0921, 0.0982, 0.7838], ["O", 0.5475, 0.5219, 0.761], ["O", 0.18, 0.1449, 0.5667], ["O", 0.7642, 0.2494, 0.9138], ["O", 0.4205, 0.3885, 0.6241], ["O", 0.145, 0.8782, 0.1575], ["Y", 0.0879, 0.2876, 0.4936], ["O", 0.9776, 0.3171, 0.6449], ["O", 0.9765, 0.7281, 0.1067], ["O", 0.1138, 0.6565, 0.265], ["Y", 0.544, 0.7184, 0.7624], ["Y", 0.0219, 0.297, 0.2029], ["Si", 0.808, 0.6452, 0.8155], ["O", 0.5782, 0.39, 0.0565], ["O", 0.3547, 0.0818, 0.2807], ["O", 0.9388, 0.0167, 0.6078], ["Y", 0.1883, 0.284, 0.9489], ["O", 0.9203, 0.4775, 0.2037], ["N", 0.8201, 0.2573, 0.211], ["N", 0.7466, 0.9599, 0.304], ["O", 0.7969, 0.4845, 0.017], ["Y", 0.3298, 0.9174, 0.1279]]}, "run_times": ["r²SCAN and HSE06 on the channel's crystal in our DFT code (4 atoms): 11 s on 16 vCPUs (Intel Xeon).", "melt, quench and vibrations of the glass with PET-MAD, 6 runs (112 atoms): 2,660 to 3,033 s each on 4 vCPUs (AMD EPYC).", "r²SCAN relaxation of the glass in our DFT code, 6 runs (112 atoms): 192 to 630 s each on 16 vCPUs (AMD EPYC, Intel Xeon).", "levels of the glass in our DFT code, once with HSE06 and twice with dielectric-dependent PBE0, 6 runs (112 atoms): 183 to 418 s each on 16 vCPUs (AMD EPYC, Intel Xeon).", "melt and quench of the insulator on the channel with PET-MAD, 10 runs (294 atoms): 1,154 to 3,158 s each on 16 vCPUs (AMD EPYC, Intel Xeon).", "r²SCAN relaxation of the stack in our DFT code, 10 runs (384 atoms): 391 to 942 s each on 16 vCPUs (AMD EPYC, Intel Xeon)."]}